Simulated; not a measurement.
{"film": "amorphous InGaZnO₄", "defect": "one added H", "method": "Plane-wave PAW DFT in VASP 6.6.1, with the potentials In_d, Ga_d_GW, Zn, O and H, at 450 eV, in a periodic amorphous cell of about 72 metal atoms, made self-consistent at the one k-point (¼, ¼, ¼). Each run begins with a rough one in PBEsol, which in a charged cell gives a BRMIX warning, as it starts from neutral atoms. Every run is a single point at a structure that r²SCAN relaxed in our DFT code, in a cell that a learned potential had quenched. A defect's structure is a minimum from a search about one site. It needn't be the lowest there, nor its charge the stable one. The cell has one defect for about 100 O, and a uniform background cancels any charge. Its O are matched to the perfect film's by the least movement, which also names any vacant site, and a distance from the defect is from the nearest of that site and its H. r²SCAN and LAK are meta-GGAs, and HSE06 is a screened hybrid. A quadrupole coupling, as NMR sees it, is C_Q = eQV_zz/h, where V_zz is the largest principal value in size of the electric field gradient at the nucleus, with the atoms at rest and no spin. η is that tensor's asymmetry, from 0 to 1, and near 1 the sign of C_Q means little. Q is 2.85783 for ²H, −25.58 for ¹⁷O, 772 for ¹¹⁵In, 107 for ⁷¹Ga and 122 for ⁶⁷Zn, in mb (Pyykkö, Mol. Phys. 116, 1328, 2018), the last good to 8%. The cores are frozen, so their polarisation is left out. The atoms described are any H, any hydroxyl's O, the nearest metal to any H on metal and, where electrons are trapped, the nearby metal or pair of metals whose spheres gain most s electrons in r²SCAN. Beside an H, those must also match the metals that hold the electrons in our DFT code. If that leaves no O or no metal, the most changed one is added, which is that within 4 Å whose 1s level the defect moves most, up or down. In, Ga and Zn count as bonded to O within 2.65, 2.35 and 2.5 Å, and to H within 2.45, 2.2 and 2.25, and H to O within 1.3.", "film's_making": "The film is modelled by 8 cubic, periodic and stoichiometric cells of 168 atoms, with no surface and no hydrogen of their own. A learned potential cooled each from a melt, at 10 K/ps from 1,900 to 700 K, at no pressure. r²SCAN relaxed the cells to zero pressure, though a cube keeps a shear stress of about 1 GPa, and aged them: it put a vacancy (neutral, and +2) or a proton at each O, or a hydride beside each metal atom, relaxed, undid that and relaxed again, and kept any form that was over 0.04 eV lower with no O–O or metal–metal bond. A wider search can still find lower ones. A sputtered or ALD film isn't made so, and its structure may differ.", "known_errors": "Against PySCF's r²SCAN with all electrons in 11 small molecules, the gradients at In, Ga and Zn were on average 10 to 12% too small with the usual potentials, and 2 to 4% with semicore ones, which free the next s and p shells. With either they were about 4% too small at O, and 3% too large at H. In four cells of amorphous InGaZnO₄, semicore potentials raised In's by 10%, Ga's by 9% and Zn's by 4%. No value here is corrected for that. In five defects' cells with the usual potentials, a cutoff of 600 eV or four k-points moved an element's in r²SCAN by under 1% on average. No larger cell was tried, and no second code has repeated a film.", "lab_check": "Against seven measured couplings of Zn, Ga and O in crystalline oxides and hydroxides, r²SCAN's median miss was 20%, which misses our bar of 15%, LAK's 20% and HSE06's 18%. r²SCAN's were 20 to 26% too small at three Ga, 43% at the one Zn, and up to 17% too large at three O. With semicore potentials, which we tried afterwards, its median miss was 18%. We found none at In or H, or in a film.", "series": "Quadrupole couplings: added H atoms in amorphous InGaZnO₄", "cell": {"name": "cell 8, site 160", "atoms_with_no_defect": "In24 Ga24 Zn24 O96", "side_Å": 12.92, "film's_density_g/cm³": 5.84}, "charge": "+1", "hydrogen_is": "a hydroxyl", "atoms_within_4_Å_of_the_defect_or_described_below,_by_their_numbers_in_this_cell,_xyz_in_Å": "H 168: 0.00 0.00 0.00; O 103: 0.06 0.77 0.60; O 135: 0.02 -1.27 -1.39; Zn 53: 1.64 0.34 1.77; Zn 52: 0.04 2.36 -0.74; Zn 58: 1.56 -1.95 -0.38; O 160: 1.08 -1.60 1.64; In 15: -2.30 0.93 0.97; Ga 25: 0.25 -0.25 -2.91; O 95: 0.05 1.53 -2.53; Zn 50: -0.67 -1.46 2.53; O 159: -2.33 -0.95 1.81; O 154: -1.74 2.58 -0.17; O 153: -3.29 -0.05 -0.73; O 149: 3.20 1.16 0.80; Ga 36: -0.81 -2.89 -1.98; Zn 49: -2.82 0.44 -2.48; O 130: -0.32 -3.82 -0.47; O 165: 3.47 -1.71 -0.28; O 73: 1.60 3.39 -1.30; O 138: -1.49 -0.27 -3.70", "about_this_form": ["A wider search in r²SCAN has since found a lower form at this site and charge."], "nuclei": [{"nucleus": "²H of atom 168", "is": "a hydroxyl's H", "neighbours_(and_how_many_O_each_metal_has)": "nearest O at 0.979 and 1.89 Å; its O has Zn at 2.02 Å (5 O), Zn at 2.08 Å (4 O), In at 2.39 Å (6 O)", "C_Q_MHz": {"r²SCAN": 0.25, "LAK": 0.25, "HSE06": 0.252}, "η": {"r²SCAN": 0.04, "LAK": 0.04, "HSE06": 0.04}}, {"nucleus": "¹⁷O of atom 103", "is": "a hydroxyl's O", "neighbours_(and_how_many_O_each_metal_has)": "Zn at 2.02 Å (5 O), Zn at 2.08 Å (4 O), In at 2.39 Å (6 O); H at 0.979 Å", "from_the_defect_Å": 0.98, "in_the_perfect_film": "Zn at 1.93 Å (5 O), Zn at 1.96 Å (4 O), Zn at 2.13 Å (4 O), In at 2.36 Å (6 O)", "moved_from_there_Å": 0.17, "in_the_perfect_film_in_r²SCAN": {"C_Q_MHz": 1.85, "η": 0.76}, "C_Q_MHz": {"r²SCAN": -5.17, "LAK": -5.52, "HSE06": -5.21}, "η": {"r²SCAN": 0.17, "LAK": 0.12, "HSE06": 0.19}}, {"nucleus": "⁶⁷Zn of atom 58", "is": "the most changed metal within 4 Å", "neighbours": "O at 1.92, 1.96, 2.11 and 2.20 Å; nearest metal Ga at 2.78 Å", "from_the_defect_Å": 2.53, "in_the_perfect_film": "O at 1.92, 1.95, 2.02 and 2.13 Å; nearest metal Zn at 2.66 Å", "moved_from_there_Å": 0.98, "in_the_perfect_film_in_r²SCAN": {"C_Q_MHz": 30.4, "η": 0.54}, "C_Q_MHz": {"r²SCAN": 29.9, "LAK": 30.5, "HSE06": 30.2}, "η": {"r²SCAN": 0.77, "LAK": 0.76, "HSE06": 0.81}}], "other_atoms_within_4_Å": {"columns": "the atom (and its neighbours), its distance from the defect in Å, C_Q in MHz in the perfect film in r²SCAN, the same here in r²SCAN, LAK and HSE06, and η here in r²SCAN", "rows": ["O 135 (Ga2Zn) 1.89 4.86 3.57 3.34 3.70 0.17", "Zn 53 (5 O) 2.44 -24.5 23.8 24.3 23.9 0.27", "Zn 52 (4 O) 2.48 -15.2 -25.7 -25.8 -27.0 0.34", "O 160 (InZn3) 2.53 -2.50 2.86 2.63 3.02 0.57", "In 15 (6 O) 2.66 -294 -234 -234 -250 0.13", "Ga 25 (4 O) 2.93 22.6 21.1 21.1 22.1 0.82", "O 95 (InGaZn2) 2.96 3.13 3.18 3.06 3.28 0.70", "Zn 50 (4 O) 2.99 29.1 25.1 25.5 25.7 0.70", "O 159 (InZn2) 3.10 5.09 5.00 4.63 5.24 0.60", "O 154 (In2Zn) 3.11 5.11 5.03 4.67 5.27 0.29", "O 153 (In2Zn2) 3.37 -1.13 1.25 1.19 1.23 0.85", "O 149 (InZn3) 3.50 -2.48 -2.31 -2.22 -2.37 0.42", "Ga 36 (4 O) 3.59 14.3 -17.0 -17.1 -17.6 0.99", "Zn 49 (4 O) 3.79 -24.7 24.0 24.4 24.5 0.94", "O 130 (Ga2Zn) 3.86 5.13 4.74 4.54 4.86 0.29", "O 165 (GaZn2) 3.87 5.23 5.30 5.00 5.46 0.12", "O 73 (GaZn3) 3.97 -2.62 -2.44 -2.32 -2.56 0.56", "O 138 (InGa2Zn) 4.00 3.24 3.28 3.11 3.32 0.39"]}, "run_times": ["r²SCAN ground state, with core levels and field gradients, in VASP, 2 runs (168 to 169 atoms): 492 to 840 s each on 16 vCPUs (AMD EPYC, Intel Xeon).", "LAK ground state, with core levels and field gradients, in VASP (169 atoms): 1,074 s on 16 vCPUs (AMD EPYC).", "HSE06 ground state, with core levels and field gradients, in VASP (169 atoms): 3,204 s on 16 vCPUs (AMD EPYC)."]}